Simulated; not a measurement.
{"formula": "FeGa", "space_group": "R-3m", "property": "surface energy and work function", "of": {"face": "(1 0 -1 1)", "terminations": ["2 Ga, with FeGa2 at 0.26 Å beneath it as cut", "Fe, with Fe2Ga at 1.25 Å beneath it as cut"]}, "method": {"name": "r²SCAN on a slab", "program": "dft", "known_error": "In our r²SCAN tests on four faces of Fe and Ni, work functions were 0.25 to 1.0 eV too low, and Fe's mean surface energy matched measurement; other magnets' are untested."}, "notes": ["The slab was started in the crystal's magnetic order, and no other was tried at the face.", "The surface stress is rough: in our test on one face of a metal, it went from 0.8 to 1.9 N/m with the mesh and the thickness.", "The moments are sizes, for each element's outermost atoms, however deep those lie. Each is within a sphere whose radius is about 0.4 of its atom's shortest bond, so a change in that bond at the face changes the value by that alone.", "The cut breaks 34.5 Fe–Ga (2.52 to 2.67 Å), 14.5 Ga–Ga (2.76 to 3.17 Å) and 5.4 Fe–Fe (2.49 Å) bonds per nm², for the two new faces together.", "The slab's two sides differ, so its energy and stress are their means, and any pair of numbers is in the order of the terminations.", "The slab is bare and stoichiometric. A learned potential (PET-OMat) chose its cut and starting positions, from which r²SCAN relaxed it, with its middle held. A reconstruction may have been missed, and no other thickness was tried.", "The remaining notes are on the crystal's structure and ground state.", "r²SCAN puts the magnetic metals Cr, Fe and Co too low in energy beside many of their compounds, so one that has been made can seem unstable, most of all where that element is among its competing phases.", "r²SCAN can give a metal moments that are too large, or that the real one lacks, and can choose the wrong order."], "structure": {"cell": {"a": 12.464, "c": 7.7}, "sites": [["Fe", "3a", 0, 0, 0], ["Fe", "18h", 0.0731, 0.9269, 0.251], ["Fe", "18h", 0.1153, 0.8847, 0.5819], ["Ga", "3b", 0, 0, 0.5], ["Ga", "18f", 0.3873, 0, 0], ["Ga", "18h", 0.1163, 0.8837, 0.9256]], "relaxed_in": "r²SCAN", "starting_structure": "a measured one from the Crystallography Open Database", "slab": {"atoms": 52, "thickness_A": 12.5, "surface_cell": {"a": 7.64, "b": 7.64, "gamma": 109.3}}}, "values": {"mean_surface_energy_J_per_m2": 1.49, "work_function_eV": [4.47, 4.08], "mean_tensile_surface_stress_averaged_over_directions_N_per_m": 2.3, "outer_atoms_move_out_from_slab_middle_A": [{"Ga": -0.01}, {"Fe": -0.14}], "moment_within_spheres_of_topmost_atoms_μB": [{"Fe": 2.66}, {"Fe": 3.12}], "their_moment_within_spheres_in_the_crystal_μB": [{"Fe": 2.53}, {"Fe": 2.68}]}, "ground_state": {"method": "r²SCAN", "program": "dft", "energy_above_hull_meV_per_atom": 12, "magnetic_order": "ferromagnetic"}, "notes_on_the_results": {"notes": ["Another cut of this face gives 1.47 J/m², as the mean of its two sides."]}, "run_times": {"this_property": ["The learned potential PET-OMat, first guess at the structure, which DFT may not use (26 atoms): 12 s on 4 vCPUs (Intel Xeon).", "The learned potential PET-OMat, screening and relaxations of candidate slabs, 3 runs (at most 96 atoms): from 56 s (1 face) to 1.9 min (6 faces) on 16 vCPUs, summing to 4.0 min.", "r²SCAN relaxation in a fixed cell, 5 runs (25 k-points, spin-polarised, cell with vacuum): from 2.5 min (52 atoms, 7 steps) to 15 min (78 atoms, 9 steps) on 16 vCPUs (AMD EPYC), summing to 30 min.", "r²SCAN single point, 8 runs (spin-polarised): from 2.4 min (26 atoms, 704 k-points) to 8.8 min (78 atoms, 49 k-points, cell with vacuum) on 16 vCPUs (AMD EPYC), summing to 38 min.", "Together these used 19 vCPU-hours.", "These runs were for 5 cuts of its faces together."]}}